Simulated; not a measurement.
{"formula": "Sr3CaY3Se8", "space_group": "R-3m", "property": "relaxed structure and formation energy", "method": {"name": "r²SCAN+rVV10", "program": "dft"}, "notes": ["A learned potential took the relaxation's first steps, and DFT finished it. No distortion of lower symmetry was looked for, except any that an order of spins or orbitals brings, so the crystal may be unstable against one.", "The hull is built from a list of measured and predicted phases of these elements, in the same method. Most of those were relaxed by a learned potential and then loosely by DFT, which in a few left the potential's cell as it was.", "In our tests the cohesive energies of 22 transition metals missed by 0.4 eV per atom on average, and a compound carries its elements' errors in proportion.", "The states at the Fermi level are averaged over about 0.1 eV.", "A label such as Se1 counts that element's sites, in the structure's order.", "Our list of phases has no other structure of this formula, so none was compared."], "values": {"formation_energy_eV_per_atom": -2.247, "energy_above_hull_meV_per_atom": 46, "cohesive_energy_eV_per_atom": 5.09, "band_gap_eV": 0.0, "states_at_fermi_level_per_eV_per_atom": 0.21, "unenhanced_sommerfeld_coefficient_mJ_per_K2_per_mol_of_atoms": 0.5, "density_g_per_cm3": 4.73, "volume_Å3_per_atom": 28.1, "magnetic_order": "none", "dimensions_of_bonding": 3, "is_polar": false, "nearest_neighbours_Å": {"Y–Se": 2.87, "Ca–Se": 2.94, "Sr–Se": 3.06}, "neighbours": {"Sr": "6 Se (2 at 3.06 and 4 at 3.08 Å) [SrSe₆ octahedron, angles 85 to 95°]", "Ca": "6 Se at 2.94 Å [CaSe₆ octahedron]", "Y": "6 Se (4 at 2.87 and 2 at 2.90 Å) [YSe₆ octahedron]", "Se1": "3 Y at 2.90 Å and 3 Sr at 3.06 Å", "Se2": "2 Y at 2.87 Å, 1 Ca at 2.94 Å and 2 Sr at 3.08 Å"}, "lowest_mixture_of_other_formulas": [{"formula": "SrSe", "space_group": "Fm-3m", "share_of_atoms": 0.311, "formation_energy_eV_per_atom": -2.388, "structure_is_from": "the Materials Project"}, {"formula": "SrY2Se4", "space_group": "Pnma", "share_of_atoms": 0.311, "formation_energy_eV_per_atom": -2.282, "structure_is_from": "the Materials Project"}, {"formula": "Y5Se6", "space_group": "C2/m", "share_of_atoms": 0.244, "formation_energy_eV_per_atom": -2.163, "structure_is_from": "Alexandria"}, {"formula": "CaSe", "space_group": "Fm-3m", "share_of_atoms": 0.133, "formation_energy_eV_per_atom": -2.337, "structure_is_from": "the Materials Project"}], "energy_above_that_mixture_meV_per_atom": 46}, "structure": {"cell": {"a": 8.318, "c": 21.102}, "sites": [["Sr", "9d", 0.5, 0, 0.5], ["Ca", "3a", 0, 0, 0], ["Y", "9e", 0.5, 0, 0], ["Se", "6c", 0, 0, 0.2564], ["Se", "18h", 0.1629, 0.8371, 0.5899]], "relaxed_in": "r²SCAN+rVV10", "before_relaxation": {"source": "a calculated one from the Alexandria database", "space_group": "R-3m", "cell": {"a": 8.383, "c": 21.343}, "sites": [["Sr", "9d", 0.5, 0, 0.5], ["Ca", "3a", 0, 0, 0], ["Y", "9e", 0.5, 0, 0], ["Se", "6c", 0, 0, 0.2565], ["Se", "18h", 0.1629, 0.8371, 0.5902]]}}, "notes_on_the_results": {"notes": ["Through its 6 Se, Sr shares edges with 4 Sr, 2 Ca and 4 Y, and corners with 6 Y. Through its 6 Se, Ca shares edges with 6 Sr and 6 Y. Through its 6 Se, Y shares edges with 4 Sr, 2 Ca and 4 Y, and corners with 6 Sr.", "The formation energy is relative to fcc Sr (ferromagnetic in r²SCAN+rVV10, unlike the real metal; the moments lower that metal by about 8 meV per Sr atom), fcc Ca, hcp Y (ferromagnetic in r²SCAN+rVV10, unlike the real metal; the moments lower that metal by about 40 meV per Y atom) and trigonal Se.", "No lower state came from starting with parallel spins.", "Its Fermi level lies about 0.6 eV above a gap of about 1.6 eV, with 1 electron between them for every 15 atoms."], "on_the_method": {"known_error": "On compounds with a large volume per atom in our tests, it missed measured formation enthalpies by 0.06 eV per atom and volumes by 1.7% on average. Its competing phases and elements may have used any of our builds. Put on one zero, their energies agreed within 0.13 meV per atom in nine of ten, but about one magnetic run in fifty ended in another state."}}, "run_times": {"relaxation_and_ground_state": ["The learned potential PET-MAD, first guess at the structure, which DFT may not use (15 atoms): 18 s on 4 vCPUs (AMD EPYC).", "r²SCAN+rVV10 single point, 2 runs (15 atoms): 18 s (108 k-points, light settings) and 26 s (3×3×3 k-mesh, spin-polarised) on 4 vCPUs (AMD EPYC).", "r²SCAN+rVV10 single point, 3 runs (15 atoms): from 9 s (108 k-points, spin-polarised, light settings) to 12 s (6×6×6 k-mesh) on 16 vCPUs (AMD EPYC), summing to 31 s.", "r²SCAN+rVV10 relaxation (15 atoms, 98 k-points, 5 steps): 13 s on 16 vCPUs (AMD EPYC).", "r²SCAN+rVV10 single point with band energies (15 atoms, 5×5×5 k-mesh, bands at 65 k-points): 22 s on 16 vCPUs (AMD EPYC).", "Together these used 22 vCPU-minutes."]}}